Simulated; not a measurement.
{"formula": "LaFeCoSi2", "space_group": "I-4m2", "property": "orbital make-up of the electronic states", "method": {"name": "r²SCAN, with Löwdin's projections of the states", "program": "our DFT code", "known_error": "In our tests on 61 crystals, our DFT code and VASP agreed within 0.05 eV on a centre and 1 point on a share nine times in ten, but another choice of orbitals often changes a share by 10 to 60% of itself, and typically moves a centre by 0.1 eV, or by 0.3 for an early metal's d and 0.7 for a metal's p."}, "notes": ["Our DFT code projects the states on free atoms' orbitals, made orthogonal by Löwdin's method, and our own script averages over energy, so counts and shares are approximate.", "A shell's centre is the mean energy of the middle 80% of its filled states, over all its element's atoms, and its marks are the means around their 10% and 90% points. Its count includes its share of the bonds, so a formally empty shell has one too.", "Energies are from the Fermi level, and states are counted down to −12 eV, or −17 for La 5d and Si 3p. A shell may have gaps between its marks, so its centre is a mean and needn't be a level. Weight in a distant band can pull a mark far out, and the centre too.", "Densities of states are of both spins, and are converged to about 5%, except beside narrow peaks and in dips. Those at the Fermi level are averaged over about 0.1 eV, so beside a steep edge they take in its tail.", "The rest of the states lies in shells that aren't named, such as most elements' outer s, or in no orbital, as between the atoms. Most metals' empty p shells aren't projected on, so their neighbours' counts and shares take in part of that weight.", "The d shell of La is wide enough to take in part of the neighbours' states, so its weight in the filled states and at the Fermi level can be too high.", "The f shell of La is empty in the free atom, so its count is mixed in from other states, and its weight in the filled states and at the Fermi level depends much on the projection.", "The remaining notes are on the crystal's structure and ground state.", "r²SCAN puts the magnetic metals Cr, Fe and Co too low in energy beside many of their compounds, so one that has been made can seem unstable, most of all where that element is among its competing phases.", "r²SCAN can give a metal moments that are too large, or that the real one lacks, and can choose the wrong order."], "structure": {"cell": {"a": 4.032, "c": 10.085}, "sites": [["La", "2a", 0, 0, 0], ["Fe", "2c", 0, 0.5, 0.25], ["Co", "2d", 0, 0.5, 0.75], ["Si", "4e", 0, 0, 0.359]], "relaxed_in": "r²SCAN", "starting_structure": "a calculated one from the Open Quantum Materials Database"}, "values": {"filled_shells": {"La 5d": {"electrons_per_atom": 2.3, "centre_eV": -2.81, "lower_mark_eV": -8.1, "upper_mark_eV": -0.3}, "La 4f": {"electrons_per_atom": 0.2, "centre_eV": -1.95, "lower_mark_eV": -5.3, "upper_mark_eV": -0.3}, "Fe 3d": {"electrons_per_atom": 7.0, "centre_eV": -1.93, "lower_mark_eV": -3.7, "upper_mark_eV": -0.4}, "Co 3d": {"electrons_per_atom": 7.9, "centre_eV": -2.12, "lower_mark_eV": -3.7, "upper_mark_eV": -0.9}, "Si 3p": {"electrons_per_atom": 3.0, "centre_eV": -3.19, "lower_mark_eV": -6.3, "upper_mark_eV": -1.2}}, "states_at_the_fermi_level_per_eV_per_atom": 0.65, "mean_states_per_eV_per_atom_in_ranges_from_the_fermi_level": {"−1.5 to 0 eV": 0.97, "−0.3 to 0 eV": 0.63, "0 to 0.3 eV": 0.47, "0 to 1.5 eV": 0.62}, "shares_at_the_fermi_level_percent": {"Fe 3d": 33, "La 5d": 26, "Si 3p": 15, "Co 3d": 14, "La 4f": 2, "the rest": 10}, "states_at_the_fermi_level_per_eV_per_atom_of_its_element": {"La 5d": 0.85, "La 4f": 0.077, "Fe 3d": 1.07, "Co 3d": 0.45, "Si 3p": 0.24}}, "ground_state": {"method": "r²SCAN", "program": "our DFT code", "energy_above_hull_meV_per_atom": 34, "magnetic_order": "antiferromagnetic"}, "notes_on_the_results": {"notes": ["Within 1.5 eV of the Fermi level the density of states, per eV and atom and averaged over about 0.1 eV, is highest (1.72) at −1.15 eV. Within 1.5 eV of the Fermi level it is lowest (0.34) at +1.45 eV."]}, "run_times": {"this_property": ["Our DFT code, r²SCAN single point with density of states (10 atoms, 324 k-points, 1,792-point k-mesh for the density of states, spin-polarised): 70 s on 16 vCPUs (AMD EPYC)."]}}